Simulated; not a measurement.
{"formula": "Zr2Se3", "space_group": "P-31c", "property": "electric field gradients and quadrupole couplings", "method": {"name": "r²SCAN", "program": "dft", "known_error": "In our tests on 74 crystals, 83 quadrupole couplings of various elements lay typically 10% from the measured ones, and within 25% four times in five, though small ones can be far off."}, "notes": ["The gradients are for atoms at rest. Vzz is the tensor's principal value of largest size. A coupling is the size of eQVzz/h, for the isotope's tabulated quadrupole moment Q (Stone, IAEA, INDC(NDS)-0833, 2021). A site's number counts its element's sites in the structure's order.", "The remaining notes are on the crystal's structure and ground state.", "The crystal lies 23 meV per atom above another structure of this formula, one built by analogy with a form of Hf₂Se₃, in space group Cc."], "caution": "Some of these results are doubtful; see the notes after them.", "structure": {"cell": {"a": 6.541, "c": 12.806}, "sites": [["Zr", "2b", 0, 0, 0], ["Zr", "2c", "1/3", "2/3", 0.25], ["Zr", "4f", "1/3", "2/3", 0.0025], ["Se", "12i", 0.0056, 0.3317, 0.6285]], "relaxed_in": "r²SCAN", "starting_structure": "a calculated one from the Open Quantum Materials Database"}, "values": {"sites": {"Zr1": {"Vzz_1e21_V_per_m2": -4.08, "asymmetry": 0.0, "Vzz_axis": "along c", "isotope": "91Zr", "quadrupole_coupling_size_MHz": 17.4, "highest_NQR_line_MHz": 5.21}, "Zr2": {"Vzz_1e21_V_per_m2": -10.8, "asymmetry": 0.0, "Vzz_axis": "along c", "isotope": "91Zr", "quadrupole_coupling_size_MHz": 46.1, "highest_NQR_line_MHz": 13.8}, "Zr3": {"Vzz_1e21_V_per_m2": -6.95, "asymmetry": 0.0, "Vzz_axis": "along c", "isotope": "91Zr", "quadrupole_coupling_size_MHz": 29.6, "highest_NQR_line_MHz": 8.87}, "Se": {"Vzz_1e21_V_per_m2": -3.0, "asymmetry": 0.39}}}, "ground_state": {"method": "r²SCAN", "program": "dft", "energy_above_hull_meV_per_atom": 23, "magnetic_order": "none"}, "notes_on_the_results": {"notes": ["At Se, a coarser mesh of k-points may change the gradient by up to a quarter, or by 0.04 × 10²¹ V/m² where it is small."]}, "run_times": {"this_property": ["r²SCAN single point with electric field gradients, 2 runs (20 atoms): 9 s (256 k-points) and 14 s (500 k-points) on 16 vCPUs (AMD EPYC)."]}}